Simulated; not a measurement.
{"formula": "Sc2RuRh", "space_group": "P4/mmm", "property": "electric field gradients and quadrupole couplings", "method": {"name": "r²SCAN", "program": "dft", "known_error": "In our tests on 74 crystals, 83 quadrupole couplings of various elements lay typically 10% from the measured ones, and within 25% four times in five, though small ones can be far off."}, "notes": ["The gradients are for atoms at rest. Vzz is the tensor's principal value of largest size. A coupling is the size of eQVzz/h, for the isotope's tabulated quadrupole moment Q (Stone, IAEA, INDC(NDS)-0833, 2021)."], "caution": "Some of these results are doubtful; see the notes after them.", "structure": {"cell": {"a": 3.201, "c": 6.391}, "sites": [["Sc", "2g", 0, 0, 0.245], ["Ru", "1c", 0.5, 0.5, 0], ["Rh", "1d", 0.5, 0.5, 0.5]], "relaxed_in": "r²SCAN", "starting_structure": "a calculated one from the Alexandria database"}, "values": {"sites": {"Sc": {"Vzz_1e21_V_per_m2": 0.03}, "Ru": {"Vzz_1e21_V_per_m2": 2.34, "asymmetry": 0.0, "isotope": "101Ru", "quadrupole_coupling_size_MHz": 26.0, "highest_NQR_line_MHz": 7.81}, "Rh": {"Vzz_1e21_V_per_m2": -2.15, "asymmetry": 0.0}}}, "ground_state": {"method": "r²SCAN", "program": "dft", "energy_above_hull_meV_per_atom": 0, "magnetic_order": "none"}, "notes_on_the_results": {"notes": ["At Ru and Rh, a coarser mesh of k-points may change the gradient by up to a quarter, or by 0.04 × 10²¹ V/m² where it is small.", "At Sc the asymmetry comes out as 0.00, with Vzz along c, and 45Sc's coupling and highest NQR line as 0.172 and 0.037 MHz. Only Vzz is given as a value, and it shows only that the gradient is near zero, since in a metal so small a one may be mostly the k-mesh's noise."]}, "run_times": {"this_property": ["r²SCAN single point with electric field gradients (4 atoms, 15,000 k-points): 13 s on 16 vCPUs (AMD EPYC).", "r²SCAN single point with electric field gradients (4 atoms, 5,832 k-points): 22 s on 4 vCPUs (AMD EPYC).", "Together these used 4.9 vCPU-minutes."]}}